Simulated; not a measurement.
{"formula": "La(CO3)F", "space_group": "P-62m", "property": "point defect", "of": {"defect": "interstitial F"}, "method": {"name": "r²SCAN supercell at one k-point, searched from several starting structures in PBEsol, corrected for its size, and set against HSE06's band edges", "program": "VASP 6.6.1, with our DFT code for the band edges and the permittivity, and pydefect 0.10.1 for the correction", "known_error": "This sort of defect wasn't checked systematically, but donors' levels deeper than 0.1 eV were 0.4 eV from measured ones on average, and anion vacancies' 0.6 eV; formation energies were 0.5 eV off for Schottky and Frenkel pairs, nearly all in halides, and a like calculation of neutral oxygen vacancies was 0.8 eV off."}, "notes": ["Charges from +1 to −1 were calculated, in a supercell of 108 atoms whose images lie 9.8 Å apart. There, at one mean-value k-point, away from Γ, VASP relaxed nine defect structures with PBEsol, and then, with r²SCAN, the best at each charge that the defect held. A relaxation stops, often at its first step in the second functional, once it is predicted to gain under 4 meV more in the first or 8 meV in the second, and that gain is counted. One that runs out of steps may have up to 50 meV left. The size correction (after Kumagai and Oba) uses a static permittivity of 12.6 to 13.6 by axis.", "Each charge's spin was chosen at a k-point that splits degenerate levels, and in PBEsol unless another came close there, so a higher one may be the true one. Only its likeliest places were calculated, so a lower one may have been missed. Only the nearest neighbours are listed, so longer bonds may be left out.", "The remaining notes are on the crystal's structure and ground state.", "The gap in r²SCAN is typically 20 to 30% too narrow, by our tests."], "caution": "Some of these results are doubtful; see the notes after them.", "structure": {"cell": {"a": 7.254, "c": 4.922}, "sites": [["La", "3f", 0.3271, 0, 0], ["C", "3g", 0.6015, 0, 0.5], ["O", "3g", 0.4231, 0, 0.5], ["O", "6i", 0.6853, 0, 0.2715], ["F", "1a", 0, 0, 0], ["F", "2c", "1/3", "2/3", 0]], "relaxed_in": "r²SCAN", "starting_structure": "a calculated one from the Materials Project"}, "values": {"stable_charges": null, "transition_levels": null, "formation_energy_with_fermi_level_at_valence_band_top_eV": null, "formation_energy_with_fermi_level_in_mid_gap_eV": null}, "ground_state": {"method": "r²SCAN", "program": "our DFT code", "energy_above_hull_meV_per_atom": 0, "magnetic_order": "none"}, "notes_on_the_results": {"notes": ["The band edges are HSE06's, by our DFT code, 6.8 eV apart. Aligned by the mean electrostatic potential, HSE06's valence-band top lies 0.85 eV below r²SCAN's, and its conduction-band bottom 1.06 eV above r²SCAN's, whose gap is 4.93 eV with the supercell's settings. Unless it is said below, a deep level stays put while those edges move, so its depth changes by that edge's shift.", "The defect's levels aren't settled, since at a charge of +1 and −1 the whole cell rearranged. Started from the same rearrangement, the perfect supercell falls by 0.46 eV in PBEsol, so at the search's rough settings the crystal itself isn't stable.", "The study goes on without counting those runs of the defect, so none of the numbers below is settled. As the Fermi level rises through the gap, the defect's charge goes from 0 to −1. (0/−1) lies 0.94 eV above the valence-band top and 5.90 eV below the conduction-band bottom.", "At a charge of −1, it has 1 F at 2.34 Å, 3 La at 2.48 Å and 3 O at 2.51 Å, and one F atom has moved 1.2 Å away from it. At a charge of 0, with one unpaired electron and 88% of the atoms' spin on one F and two O, it has 2 O at 2.16 to 2.18 Å, 1 La at 2.47 Å and 1 F at 2.49 Å.", "Formation energy, not settled: 0.45 eV with the Fermi level in mid-gap (2.94 eV at the valence-band top and −2.97 eV at the conduction-band bottom), under the conditions of growth that favour the defect most, with a chemical potential, counted from the element at 0 K, of −2.81 eV for F, in equilibrium with O₂ gas at 1000 K and 1 bar, solid LaF₃ from the Materials Project and solid CO₂ from the Materials Project. Under the conditions that favour it least, it costs 1.34 eV more. Where the energy is below zero, the defect would form until it had moved the Fermi level.", "At a charge of 0 the defect can capture an electron from the conduction-band bottom, which frees 5.90 eV. Its luminescence isn't settled, since its levels aren't, so these numbers are only for information. The atoms then move, by 8.4 amu^½ Å in mass-weighted distance, and give 2.04 eV to phonons, so the emission peaks at 3.86 eV. Of that relaxation, 0.43 eV is the correction for the cell's size, mostly for the ions' polarisation beyond it. The motion and its forces are only those within the cell. By the forces that set off that motion, the phonons' mean energy is 60 meV, and so the Huang–Rhys factor is 34. That makes the band 0.83 eV wide at half its height in the cold, and 0.91 eV at 300 K. The two states' parabolas cross 1.8 eV up, which is the classical barrier to capture without light. Any error in HSE06's gap passes into these energies.", "At a charge of +1 and −1 at least one starting structure didn't settle, or rearranged the whole cell, and is left out. Much of the conduction-band bottom lies on La, whose 4f levels r²SCAN misplaces, so the defect's levels are less sure than usual.", "These further numbers aren't settled. States at a charge of +1 and −1 aren't counted, since the whole cell rearranged. If they are counted, then by r²SCAN's own states, at +1, 0 and −1, (+1/0) lies 0.17 eV above the valence-band top, and (0/−1) lies 0.37 eV above the valence-band top. A rearranged cell's energy may include the 0.46 eV that the perfect supercell gains too. The formation energy in mid-gap is then −0.12 eV, under the conditions of growth that favour the defect most."]}, "run_times": {"this_property": ["Our DFT code, r²SCAN single point (18 atoms, 80 k-points): 11 s on 4 vCPUs (AMD EPYC).", "Our DFT code, HSE06 single point with band energies (18 atoms, 36 k-points, bands at 2 k-points): 55 s on 16 vCPUs (AMD EPYC).", "Our DFT code, r²SCAN single point with band energies (18 atoms, 96 k-points, bands at 4 k-points): 11 s on 4 vCPUs (AMD EPYC).", "Our DFT code, r²SCAN DFPT Γ-point phonons, permittivity and Born charges with their ground state (18 atoms, 80 k-points, further k-points of its own for the field's response): 50 s on 16 vCPUs (AMD EPYC).", "pydefect, finite-size charge corrections, 14 runs: 2 s each on 4 vCPUs, summing to 28 s.", "Its runs, timed or not, include those on the perfect crystal, and any on an element, but not those behind its hull of competing phases."]}}